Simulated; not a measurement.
{"formula": "K2MgNpO6", "space_group": "Fm-3m", "property": "relaxed structure and formation energy", "method": {"name": "r²SCAN", "program": "dft", "known_error": "On compounds of Pa to Cm in our tests, with or without rVV10, it missed over 50 measured formation enthalpies by 0.07 to 0.08 eV per atom and 147 volumes by 2.2% on average."}, "notes": ["A learned potential took the relaxation's first steps, and DFT finished it. No distortion of lower symmetry was looked for, except any that an order of spins or orbitals brings, so the crystal may be unstable against one.", "The values with spin–orbit coupling rest on a further run, with no atom moved and the spins started along c. All the others leave it out. With Pa to Cm we haven't tested the coupling's effect on the formation energy against measurement, and it can differ much between functionals and between programs.", "The hull is built from a list of measured and predicted phases of these elements, in the same method. Most of those were relaxed by a learned potential and then loosely by DFT, which in a few left the potential's cell as it was.", "In our tests the cohesive energies of Th to Cm missed by up to 1 eV per atom.", "The states at the Fermi level are averaged over about 0.1 eV.", "The formation energy is relative to bcc K, hcp Mg, α-Np and O₂ molecules.", "Our list of phases has no other structure of this formula, so none was compared.", "Neptunium has no stable isotope, so this crystal is radioactive.", "Without a U, r²SCAN can turn an insulating oxide or halide with moments into a metal.", "r²SCAN can give a metal moments that are too large, or that the real one lacks, and can choose the wrong order."], "caution": "Some of these results are doubtful; see the notes after them.", "values": {"formation_energy_eV_per_atom": -2.376, "energy_above_hull_meV_per_atom": 127, "cohesive_energy_eV_per_atom": 4.86, "band_gap_eV": 0.0, "states_at_fermi_level_per_eV_per_atom": 0.95, "unenhanced_sommerfeld_coefficient_mJ_per_K2_per_mol_of_atoms": 2.24, "density_g_per_cm3": 5.28, "volume_Å3_per_atom": 13.7, "magnetic_order": "ferromagnetic", "kind_of_order_is_decided_in_this_method": false, "net_moment_μB_per_formula_unit": 1.0, "formation_energy_with_spin_orbit_eV_per_atom": -2.443, "band_gap_with_spin_orbit_eV": 0.0, "states_at_fermi_level_with_spin_orbit_per_eV_per_atom": 0.71, "dimensions_of_bonding": 3, "is_polar": false, "nearest_neighbours_Å": {"Np–O": 1.99, "Mg–O": 2.1, "K–O": 2.89}, "neighbours": {"K": "12 O at 2.89 Å [KO₁₂ cuboctahedron]", "Mg": "6 O at 2.10 Å [MgO₆ octahedron]", "Np": "6 O at 1.99 Å [NpO₆ octahedron]", "O": "1 Np at 1.99 Å, 1 Mg at 2.10 Å and 4 K at 2.89 Å"}, "shortest_distances_of_other_pairs_Å": {"K–Mg": 3.54, "K–Np": 3.54}, "lowest_mixture_of_other_formulas": [{"formula": "K2NpO4", "space_group": "I4/mmm", "share_of_atoms": 0.7, "formation_energy_eV_per_atom": -2.722, "structure_is_from": "the Materials Project"}, {"formula": "MgO", "space_group": "Fm-3m", "share_of_atoms": 0.2, "formation_energy_eV_per_atom": -2.973, "structure_is_from": "the Materials Project"}, {"formula": "O2", "space_group": "C2/m", "share_of_atoms": 0.1, "formation_energy_eV_per_atom": -0.028, "structure_is_from": "the Materials Project"}], "energy_above_that_mixture_meV_per_atom": 127}, "structure": {"cell": {"a": 8.182}, "sites": [["K", "8c", 0.25, 0.25, 0.25], ["Mg", "4a", 0, 0, 0], ["Np", "4b", 0.5, 0.5, 0.5], ["O", "24e", 0.2566, 0, 0]], "relaxed_in": "r²SCAN", "before_relaxation": {"source": "a calculated one from the Alexandria database", "space_group": "Fm-3m", "cell": {"a": 8.297}, "sites": [["K", "8c", 0.25, 0.25, 0.25], ["Mg", "4a", 0, 0, 0], ["Np", "4b", 0.5, 0.5, 0.5], ["O", "24e", 0.257, 0, 0]]}}, "notes_on_the_results": {"notes": ["Through its 6 O, Mg shares corners with 6 Np. Through its 6 O, Np shares corners with 6 Mg. That count leaves out K.", "The magnetic order is undecided, since the lowest states are too close to rank with confidence.", "Spin–orbit coupling's change in the states at the Fermi level is so large that it may come from a sharp peak in the density of states, and is then unreliable.", "Spin–orbit coupling takes its largest spin moment from 0.17 to 0.08 μB."]}, "run_times": {"relaxation_and_ground_state": ["The learned potential PET-OMat, first guess at the structure, which DFT may not use (10 atoms): 9 s on 4 vCPUs (Intel Xeon).", "r²SCAN single point, 13 runs: from 4 s (10 atoms, 5×5×5 k-mesh, light settings) to 44 s (20 atoms, 64 k-points, spin-polarised, light settings) on 4 vCPUs (Intel Xeon), summing to 5.3 min.", "r²SCAN single point, 2 runs (20 atoms, spin-polarised): 20 s (64 k-points, light settings) and 61 s (432 k-points) on 16 vCPUs (Intel Xeon).", "r²SCAN relaxation, 5 runs (spin-polarised): from 23 s (10 atoms, 7×7×7 k-mesh, 4 steps) to 2.9 min (20 atoms, 150 k-points, 7 steps) on 16 vCPUs (Intel Xeon), summing to 8.8 min.", "r²SCAN single point with band energies (10 atoms, 864 k-points, bands at 72 k-points, spin-polarised): 12 s on 16 vCPUs (Intel Xeon).", "r²SCAN single point with band energies (10 atoms, 864 k-points, bands at 10 k-points, spin-polarised): 36 s on 4 vCPUs (Intel Xeon).", "r²SCAN single point with density of states (10 atoms, 5×5×5 k-mesh, 10×10×10 k-mesh for the density of states, spin-polarised): 17 s on 4 vCPUs (Intel Xeon).", "r²SCAN+SOC single point with density of states (10 atoms, 5×5×5 k-mesh, 10×10×10 k-mesh for the density of states): 58 s on 16 vCPUs (Intel Xeon).", "Together these used 3.4 vCPU-hours."]}}